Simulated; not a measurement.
{"material": "Y₅Si₃ on In₂AsP(001)", "family": "metallic compounds on III–V and II–VI semiconductors", "design": {"semiconductor": "In2AsP", "face": "(001)", "contact": "Y5Si3"}, "name": "Y₅Si₃ on In₂AsP(001)", "semiconductor": "In2AsP", "semiconductor_face": "(001)", "contact": "Y5Si3", "contact_structure": "Mn₅Si₃ type", "contact_space_group": "P6_3/mcm", "spin": "none, so any magnetic order is left out", "terminating_element": null, "segregated_element": null, "method": "Periodic cells of alternating semiconductor and contact, each with two interfaces and its own orientation of the contact, which takes the strain. The learned potential PET-MAD chose each cell's endings and arrangement. Our DFT code then relaxed all but the semiconductor's middle in r²SCAN (PAW, 480 eV). A barrier joins r²SCAN's Fermi level to the bulk's HSE06 band edges through the electrostatic potential in that middle, with spin–orbit coupling in the valence edge. It and the interface energy are means of the cell's two interfaces. The interface energy is against the bulk semiconductor and the strained contact, whose strain energy is the learned potential's, at the chemical potentials given, which are in the middle of any range that is left free, and against the pure element for any added atoms. That with no reservoir has each cell at the potentials that favour it least, of those that the two crystals allow with the difference between the two mixed elements held as given. A relaxation has settled once its forces are under 0.12 eV/Å and the next step promises under 0.03 eV, or once they are under 0.35 eV/Å and two steps have gained under 0.03 eV.", "check_against_measurements": {"summary": "This method failed its comparison with measurements on such contacts. Against 47 published barriers of cleanly laid contacts on III–V crystals, nearly all pure metals and two on an antimony-covered face, it was 0.30 eV off (root mean square), and 0.19 eV too low on average. The difference between two contacts on one crystal was 0.22 eV off, which is worse than the 0.17 eV of predicting none, though the difference between two semiconductors under one metal did beat that. These compounds, the ordered alloys and interface energies are unchecked. So these values are this method's, and aren't known to be a real contact's.", "properties": {}}, "notes": ["arsenic's chemical potential is against its layers as r²SCAN relaxed them, which lie much further apart than in grey arsenic", "every interface is clean and at 0 K; the search lets the outer 3 to 4 Å of each crystal mix, which for a reactive metal can take up most or all of the contact, as that may be only 11 Å thick", "the search is short and can miss the lowest arrangement, and the barriers have no image lowering or band bending", "the k-mesh is shifted to leave out the zone's centre, so states at a band's very edge aren't sampled; a negative barrier means that the Fermi level lies in the band, and its size is rough", "VASP supplied the band edges' small steps from the k-mesh to the true extrema, and the spin–orbit shift", "the two mixed elements' chemical potentials differ as the energies of formation of InAs and InP do, or as nearly as the contact allows", "In₂AsP is an ordered crystal, which stands for the alloy with equal parts"], "caution": "Some of these results are doubtful; see the notes after them.", "electron_barrier_eV": -0.35, "hole_barrier_eV": 1.1, "hse06_band_gap_eV": 0.75, "interface_energy_J_per_m2": -1.38, "interface_energy_with_no_reservoir_J_per_m2": -0.62, "values_are": "means over the cells", "cells_without_a_result": 0, "barrier_standard_error_eV": 0.3, "barrier_standard_error_is": "from the difference between a cell's two interfaces", "chemical_potentials_against_the_elements_eV": {"In": -0.37, "As": -0.39, "P": -0.37, "Y": -0.65, "Si": -1.08}, "cells": [{"contact_face": "(10-10)", "contact_strains_percent": [0.5, -0.4], "area_angstrom2": 108.3, "formula": "As30In54P30Si22Y49", "electron_barrier_eV": -0.35, "hole_barrier_eV": 1.1, "interface_energy_J_per_m2": -1.38, "rough_electron_barriers_at_the_semiconductors_upper_and_lower_faces_from_the_field_in_its_middle_eV": [-0.66, -0.05], "k_mesh": [4, 2, 1], "largest_force_eV_per_angstrom": 0.045, "relaxation_settled": true, "thickest_mixed_layer_angstrom": 3.2, "contact_atoms": 71, "contact_atoms_over_3.6_angstrom_from_the_semiconductors": 40, "structure_from_the_learned_potential": {"lattice_angstrom": [[8.495, 0.0, 0.0], [0.0, 12.744, 0.0], [-1.541, -0.003, 44.138]], "species": ["P", "P", "Si", "Si", "Y", "Y", "Y", "Y", "P", "P", "P", "P", "In", "In", "Y", "Y", "Y", "Y", "In", "In", "In", "In", "As", "As", "As", "As", "As", "As", "In", "In", "In", "In", "In", "In", "P", "P", "P", "P", "P", "P", "In", "In", "In", "In", "In", "In", "As", "As", "As", "As", "As", "As", "In", "In", "In", "In", "In", "In", "P", "P", "P", "P", "P", "P", "In", "In", "In", "In", "In", "In", "As", "As", "As", "As", "As", "As", "In", "In", "In", "In", "In", "In", "P", "P", "P", "P", "P", "P", "In", "In", "In", "In", "In", "In", "As", "As", "As", "As", "As", "As", "In", "In", "In", "In", "In", "In", "P", "P", "P", "P", "P", "P", "In", "In", "In", "In", "In", "Y", "Y", "As", "As", "As", "Y", "In", "Y", "Y", "As", "As", "As", "Y", "Y", "Y", "Y", "Y", "Y", "Y", "Y", "Si", "Si", "Si", "Si", "Si", "Si", "Si", "Si", "Y", "Y", "Y", "Y", "Y", "Y", "Y", "Y", "Si", "Si", "Si", "Si", "Y", "Y", "Y", "Y", "Y", "Y", "Y", "Y", "Y", "Y", "Y", "Y", "Si", "Si", "Si", "Si", "Si", "Si", "Si", "Si", "Y", "Y", "Y", "Y", "Y", "Y", "Y", "Y"], "cartesian_positions_angstrom": [[3.262, 6.271, -15.65], [1.452, 9.451, -15.378], [1.428, 3.207, -15.24], [3.182, 12.692, -15.185], [0.469, 6.289, -15.066], [4.399, 3.265, -14.984], [0.237, 12.562, -14.929], [4.286, 9.37, -14.962], [6.693, 7.908, -14.66], [6.683, 4.751, -14.637], [6.562, 10.925, -14.539], [6.508, 1.481, -14.498], [2.307, 1.652, -13.163], [3.08, 6.723, -13.14], [8.381, 9.326, -12.901], [4.975, 12.475, -12.837], [7.934, 3.112, -12.808], [6.027, 6.381, -12.494], [3.815, 4.022, -11.913], [0.582, 6.19, -11.907], [4.001, 9.288, -11.859], [0.53, 12.365, -11.827], [6.374, 8.6, -10.666], [6.208, 4.195, -10.606], [1.763, 8.546, -10.559], [6.681, 0.08, -10.584], [1.633, 4.126, -10.469], [2.817, 12.654, -10.515], [6.381, 10.704, -8.989], [6.369, 2.106, -8.948], [6.379, 6.427, -8.994], [2.116, 10.636, -8.927], [2.118, 1.942, -8.954], [2.109, 6.373, -8.954], [8.495, 10.62, -7.501], [8.495, 2.124, -7.501], [8.495, 6.372, -7.501], [4.247, 10.62, -7.501], [4.247, 2.124, -7.501], [4.247, 6.372, -7.501], [0.0, 0.0, -6.048], [0.0, 4.248, -6.048], [0.0, 8.496, -6.048], [4.247, 0.0, -6.048], [4.247, 4.248, -6.048], [4.247, 8.496, -6.048], [6.371, 12.744, -4.501], [6.371, 4.248, -4.501], [6.371, 8.496, -4.501], [2.124, 12.744, -4.501], [2.124, 4.248, -4.501], [2.124, 8.496, -4.501], [6.371, 10.62, -2.952], [6.371, 2.124, -2.952], [6.371, 6.372, -2.952], [2.124, 10.62, -2.952], [2.124, 2.124, -2.952], [2.124, 6.372, -2.952], [8.495, 10.62, -1.5], [8.495, 2.124, -1.5], [8.495, 6.372, -1.5], [4.247, 10.62, -1.5], [4.247, 2.124, -1.5], [4.247, 6.372, -1.5], [0.0, 0.0, -0.047], [0.0, 4.248, -0.047], [0.0, 8.496, -0.047], [4.247, 0.0, -0.047], [4.247, 4.248, -0.047], [4.247, 8.496, -0.047], [6.371, 12.744, 1.5], [6.371, 4.248, 1.5], [6.371, 8.496, 1.5], [2.124, 12.744, 1.5], [2.124, 4.248, 1.5], [2.124, 8.496, 1.5], [6.371, 10.62, 3.048], [6.371, 2.124, 3.048], [6.371, 6.372, 3.048], [2.124, 10.62, 3.048], [2.124, 2.124, 3.048], [2.124, 6.372, 3.048], [8.495, 10.62, 4.501], [8.495, 2.124, 4.501], [8.495, 6.372, 4.501], [4.247, 10.62, 4.501], [4.247, 2.124, 4.501], [4.247, 6.372, 4.501], [0.0, 0.0, 5.954], [0.0, 4.248, 5.954], [0.0, 8.496, 5.954], [4.247, 0.0, 5.954], [4.247, 4.248, 5.954], [4.247, 8.496, 5.954], [6.371, 12.744, 7.501], [6.371, 4.248, 7.501], [6.371, 8.496, 7.501], [2.124, 12.744, 7.501], [2.124, 4.248, 7.501], [2.124, 8.496, 7.501], [6.482, 10.62, 9.02], [6.492, 2.124, 9.005], [6.45, 6.371, 9.015], [2.125, 10.653, 9.065], [2.144, 2.096, 9.048], [1.937, 6.37, 8.971], [4.185, 6.367, 10.192], [8.534, 1.991, 10.602], [4.358, 2.03, 10.574], [4.354, 10.715, 10.596], [8.51, 10.733, 10.642], [8.397, 6.356, 10.784], [3.698, 8.382, 11.564], [3.706, 4.355, 11.572], [0.817, 8.582, 11.817], [0.831, 4.13, 11.813], [3.765, 0.011, 12.281], [6.602, 2.23, 12.529], [6.585, 10.494, 12.598], [5.234, 8.175, 13.756], [5.234, 4.474, 13.774], [5.88, 0.026, 14.053], [7.485, 6.316, 14.076], [1.58, 12.669, 14.121], [2.732, 3.31, 14.372], [2.725, 9.258, 14.409], [8.383, 9.336, 14.6], [8.398, 3.26, 14.594], [1.758, 6.3, 14.724], [4.143, 6.28, 15.995], [6.064, 2.994, 16.142], [6.064, 9.51, 16.192], [3.979, 12.646, 16.206], [0.723, 11.094, 16.825], [0.748, 1.495, 16.835], [0.777, 4.709, 16.969], [0.793, 7.874, 16.981], [6.739, 6.314, 17.204], [3.378, 3.059, 17.198], [3.372, 9.529, 17.223], [6.688, 12.666, 17.384], [2.508, 6.277, 18.841], [2.439, 12.658, 18.839], [7.615, 9.489, 18.859], [7.613, 3.083, 18.85], [5.042, 7.878, 19.24], [5.049, 1.502, 19.272], [5.06, 11.078, 19.281], [5.061, 4.695, 19.221], [8.264, 6.291, 19.951], [8.245, 12.661, 19.968], [1.832, 9.517, 19.938], [1.835, 3.07, 19.933], [5.96, 6.291, 21.701], [5.946, 12.669, 21.752], [4.125, 9.474, 21.719], [4.124, 3.11, 21.719], [2.898, 6.283, 21.704], [2.872, 12.667, 21.734], [7.199, 9.473, 21.724], [7.197, 3.094, 21.724], [8.267, 6.284, 23.463], [8.237, 12.663, 23.538], [1.825, 9.499, 23.49], [1.83, 3.084, 23.499], [5.022, 11.074, 24.21], [5.054, 4.693, 24.2], [5.042, 7.887, 24.186], [5.032, 1.504, 24.23], [2.493, 6.284, 24.546], [2.46, 12.669, 24.604], [7.609, 9.51, 24.575], [7.602, 3.068, 24.578], [6.758, 6.305, 26.119], [6.694, 12.646, 26.232], [3.359, 9.494, 26.187], [3.374, 3.107, 26.185], [0.809, 7.903, 26.461], [0.782, 1.514, 26.63], [0.802, 11.083, 26.614], [0.776, 4.667, 26.481], [4.134, 6.308, 27.383], [4.026, 12.624, 27.476], [6.062, 9.48, 27.376], [6.028, 3.05, 27.432]]}, "structure_relaxed_in_r2scan": {"lattice_angstrom": [[8.495, 0.0, 0.0], [0.0, 12.744, 0.0], [-1.532, -0.004, 44.14]], "species": ["P", "P", "Si", "Si", "Y", "Y", "Y", "Y", "P", "P", "P", "P", "In", "In", "Y", "Y", "Y", "Y", "In", "In", "In", "In", "As", "As", "As", "As", "As", "As", "In", "In", "In", "In", "In", "In", "P", "P", "P", "P", "P", "P", "In", "In", "In", "In", "In", "In", "As", "As", "As", "As", "As", "As", "In", "In", "In", "In", "In", "In", "P", "P", "P", "P", "P", "P", "In", "In", "In", "In", "In", "In", "As", "As", "As", "As", "As", "As", "In", "In", "In", "In", "In", "In", "P", "P", "P", "P", "P", "P", "In", "In", "In", "In", "In", "In", "As", "As", "As", "As", "As", "As", "In", "In", "In", "In", "In", "In", "P", "P", "P", "P", "P", "P", "In", "In", "In", "In", "In", "Y", "Y", "As", "As", "As", "Y", "In", "Y", "Y", "As", "As", "As", "Y", "Y", "Y", "Y", "Y", "Y", "Y", "Y", "Si", "Si", "Si", "Si", "Si", "Si", "Si", "Si", "Y", "Y", "Y", "Y", "Y", "Y", "Y", "Y", "Si", "Si", "Si", "Si", "Y", "Y", "Y", "Y", "Y", "Y", "Y", "Y", "Y", "Y", "Y", "Y", "Si", "Si", "Si", "Si", "Si", "Si", "Si", "Si", "Y", "Y", "Y", "Y", "Y", "Y", "Y", "Y"], "cartesian_positions_angstrom": [[3.245, 6.309, -15.667], [1.442, 9.396, -15.428], [1.43, 3.241, -15.275], [3.15, 12.656, -15.207], [0.468, 6.284, -15.087], [4.386, 3.299, -14.991], [0.201, 12.565, -14.944], [4.243, 9.333, -14.978], [6.686, 7.923, -14.659], [6.674, 4.78, -14.653], [6.54, 10.872, -14.555], [6.486, 1.476, -14.492], [2.287, 1.624, -13.21], [3.075, 6.649, -13.134], [8.36, 9.319, -12.945], [4.966, 12.451, -12.854], [7.949, 3.157, -12.864], [6.014, 6.366, -12.506], [3.809, 3.974, -11.912], [0.55, 6.264, -11.88], [4.019, 9.241, -11.861], [0.573, 12.299, -11.837], [6.378, 8.58, -10.649], [6.21, 4.19, -10.597], [1.783, 8.562, -10.546], [6.71, 0.071, -10.6], [1.623, 4.152, -10.467], [2.838, 12.687, -10.498], [6.385, 10.714, -9.003], [6.372, 2.082, -8.962], [6.371, 6.411, -9.0], [2.116, 10.66, -8.934], [2.116, 1.965, -8.958], [2.122, 6.384, -8.964], [8.495, 10.62, -7.501], [8.495, 2.124, -7.501], [8.495, 6.372, -7.501], [4.247, 10.62, -7.501], [4.247, 2.124, -7.501], [4.247, 6.372, -7.501], [0.0, 0.0, -6.048], [0.0, 4.248, -6.048], [0.0, 8.496, -6.048], [4.247, 0.0, -6.048], [4.247, 4.248, -6.048], [4.247, 8.496, -6.048], [6.371, 12.744, -4.501], [6.371, 4.248, -4.501], [6.371, 8.496, -4.501], [2.124, 12.744, -4.501], [2.124, 4.248, -4.501], [2.124, 8.496, -4.501], [6.371, 10.62, -2.952], [6.371, 2.124, -2.952], [6.371, 6.372, -2.952], [2.124, 10.62, -2.952], [2.124, 2.124, -2.952], [2.124, 6.372, -2.952], [8.495, 10.62, -1.5], [8.495, 2.124, -1.5], [8.495, 6.372, -1.5], [4.247, 10.62, -1.5], [4.247, 2.124, -1.5], [4.247, 6.372, -1.5], [0.0, 0.0, -0.047], [0.0, 4.248, -0.047], [0.0, 8.496, -0.047], [4.247, 0.0, -0.047], [4.247, 4.248, -0.047], [4.247, 8.496, -0.047], [6.371, 12.744, 1.5], [6.371, 4.248, 1.5], [6.371, 8.496, 1.5], [2.124, 12.744, 1.5], [2.124, 4.248, 1.5], [2.124, 8.496, 1.5], [6.371, 10.62, 3.048], [6.371, 2.124, 3.048], [6.371, 6.372, 3.048], [2.124, 10.62, 3.048], [2.124, 2.124, 3.048], [2.124, 6.372, 3.048], [8.495, 10.62, 4.501], [8.495, 2.124, 4.501], [8.495, 6.372, 4.501], [4.247, 10.62, 4.501], [4.247, 2.124, 4.501], [4.247, 6.372, 4.501], [0.0, 0.0, 5.954], [0.0, 4.248, 5.954], [0.0, 8.496, 5.954], [4.247, 0.0, 5.954], [4.247, 4.248, 5.954], [4.247, 8.496, 5.954], [6.371, 12.744, 7.501], [6.371, 4.248, 7.501], [6.371, 8.496, 7.501], [2.124, 12.744, 7.501], [2.124, 4.248, 7.501], [2.124, 8.496, 7.501], [6.488, 10.614, 9.049], [6.498, 2.128, 9.036], [6.462, 6.372, 9.045], [2.126, 10.646, 9.097], [2.137, 2.103, 9.084], [1.962, 6.371, 8.983], [4.194, 6.366, 10.216], [8.544, 2.002, 10.612], [4.348, 2.046, 10.576], [4.347, 10.703, 10.596], [8.524, 10.74, 10.647], [8.468, 6.377, 10.685], [3.684, 8.374, 11.605], [3.671, 4.363, 11.614], [0.773, 8.562, 11.875], [0.766, 4.183, 11.885], [3.713, 0.015, 12.272], [6.59, 2.252, 12.548], [6.565, 10.525, 12.609], [5.227, 8.215, 13.772], [5.207, 4.455, 13.794], [5.824, 0.049, 14.071], [7.444, 6.304, 14.119], [1.636, 12.654, 14.192], [2.718, 3.235, 14.392], [2.718, 9.336, 14.424], [8.348, 9.287, 14.615], [8.36, 3.298, 14.647], [1.73, 6.3, 14.706], [4.142, 6.285, 15.98], [6.06, 3.004, 16.17], [6.07, 9.48, 16.227], [4.004, 12.644, 16.255], [0.712, 11.084, 16.796], [0.74, 1.504, 16.822], [0.772, 4.701, 16.969], [0.804, 7.889, 16.976], [6.715, 6.316, 17.217], [3.377, 3.054, 17.221], [3.379, 9.539, 17.238], [6.681, 12.665, 17.371], [2.497, 6.276, 18.84], [2.438, 12.648, 18.849], [7.61, 9.493, 18.87], [7.603, 3.073, 18.869], [5.02, 7.884, 19.246], [5.043, 1.513, 19.289], [5.06, 11.065, 19.301], [5.052, 4.692, 19.223], [8.244, 6.298, 19.928], [8.244, 12.667, 19.974], [1.828, 9.518, 19.929], [1.828, 3.083, 19.929], [5.944, 6.289, 21.711], [5.928, 12.671, 21.758], [4.138, 9.475, 21.726], [4.137, 3.108, 21.727], [2.888, 6.282, 21.703], [2.868, 12.67, 21.748], [7.208, 9.473, 21.728], [7.202, 3.106, 21.735], [8.258, 6.284, 23.459], [8.228, 12.672, 23.547], [1.832, 9.506, 23.49], [1.837, 3.075, 23.505], [5.025, 11.076, 24.204], [5.044, 4.694, 24.189], [5.032, 7.885, 24.177], [5.029, 1.506, 24.233], [2.495, 6.282, 24.551], [2.456, 12.673, 24.625], [7.598, 9.518, 24.579], [7.597, 3.06, 24.6], [6.742, 6.296, 26.125], [6.679, 12.653, 26.229], [3.366, 9.494, 26.181], [3.378, 3.099, 26.19], [0.797, 7.895, 26.42], [0.776, 1.521, 26.65], [0.787, 11.08, 26.591], [0.798, 4.682, 26.45], [4.134, 6.316, 27.369], [4.028, 12.616, 27.492], [6.051, 9.47, 27.359], [6.014, 3.055, 27.429]]}}], "notes_on_the_results": {"notes": ["in cell 1 the two interfaces together are rich in the semiconductor's anions, as the search could choose among a face's endings and add atoms; a real contact with fewer to draw on could have another barrier", "at electron barriers under 0.10 eV the Fermi level is inside r²SCAN's own conduction band, whose electrons may hold the barrier up", "in its cell the two crystals have mixed, so the interface isn't abrupt: the barrier there is that of the mixed layer found, and not of the contact's own crystal and face, and the interface energy includes the heat of that reaction, as far as this thin cell and short search let it go", "the search could add or remove atoms at the chemical potentials given, as if from a reservoir, and the interface energy includes what that gained; had the two crystals been their only source, with pure elements left over or the alloy's proportions shifted, the same cells would give −0.62 J/m², or less if those elements reacted in turn", "along (001) this ordered alloy is a stack of pure planes, and the search tried only three of each face's four endings, so which parent compound's layer meets the contact, and a surplus of up to a plane, may come from that limit or from only a slight preference"]}, "run_times": ["structure search with the learned potential PET-MAD (185 atoms): 1,025 s on 16 vCPUs (AMD EPYC).", "r²SCAN relaxation in our DFT code (185 atoms): 360 s on 60 vCPUs (AMD EPYC).", "r²SCAN single point in our DFT code (185 atoms): 518 s on 60 vCPUs (AMD EPYC)."]}